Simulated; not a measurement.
{"formula": "Ga4AsP3", "space_group": "P-43m", "property": "point defect", "of": {"defect": "Mg on Ga's site"}, "method": {"name": "DD-RSH-CAM supercell at one k-point, with the atoms held where r²SCAN left them after a search in PBEsol, and corrected for its size", "program": "VASP 6.6.1, with our DFT code for the band gap and the permittivities, and pydefect 0.10.1 for the correction", "known_error": "Four deep acceptors' levels were 0.4 to 1.2 eV deeper than measured."}, "notes": ["Charges from +1 to −1 were calculated, in a supercell of 48 atoms whose images lie 9.5 Å apart. There, at one mean-value k-point, away from Γ, VASP relaxed seven defect structures with PBEsol, and then, with r²SCAN, the best at each charge that the defect held. A relaxation stops, often at its first step in the second functional, once it is predicted to gain under 4 meV more in the first or 8 meV in the second, and that gain is counted. One that runs out of steps may have up to 50 meV left. The size correction (after Kumagai and Oba) uses a static permittivity of 11.8.", "Only the nearest neighbours are listed, so longer bonds may be left out.", "A shallow level's depth isn't the hybrid's own, since the model takes its mass and permittivity from the study in r²SCAN.", "The remaining notes are on the crystal's structure and ground state.", "The gap in r²SCAN is typically 20 to 30% too narrow, by our tests."], "structure": {"cell": {"a": 5.505}, "sites": [["Ga", "4e", 0.2542, 0.2542, 0.2542], ["As", "1a", 0, 0, 0], ["P", "3c", 0, 0.5, 0.5]], "relaxed_in": "r²SCAN", "starting_structure": "an ordered model of a disordered alloy, made by putting other elements into a structure from the Materials Project or the Crystallography Open Database and relaxing it with the learned potential PET-OMat"}, "values": {"host_band_gap_eV": 1.96, "stable_charges": [0, -1], "transition_levels": [{"charges": "0/-1", "above_valence_band_eV": 0.05, "below_conduction_band_eV": 1.91, "kind": "shallow acceptor"}]}, "ground_state": {"method": "r²SCAN", "program": "our DFT code", "energy_above_hull_meV_per_atom": 6, "magnetic_order": "none"}, "notes_on_the_results": {"notes": ["VASP then ran DD-RSH-CAM on two of the defect's structures and on the perfect cell, with the atoms held. Those are the states that were stable in r²SCAN or might become so, and the hybrid hasn't tested any other charge. The valence-band top is the perfect cell's highest level, moved by r²SCAN's step from its k-point to the true top, and the gap of 2.0 eV is DD-RSH-CAM's by our DFT code. DD-RSH-CAM's share of exact exchange falls from 100% at short range to 10% at long range, which is the inverse of the crystal's electronic permittivity, and is half way between at 0.4 Å.", "As the Fermi level rises through the gap, the defect's charge goes from 0 to −1. (0/−1) is shallow: no deeper state of its hole was found, and a hydrogen-like model with a calculated band mass of 0.53 free-electron masses binds it by roughly 0.051 eV. No positive state was found to be stable in the gap.", "Counting from the valence-band top, the study from r²SCAN's energies, in HSE06's gap of 1.9 eV, has (0/−1) shallow, about 0.051 eV from the valence-band top by a hydrogen-like model.", "At a charge of −1, it has 3 P at 2.46 Å and 1 As at 2.51 Å, where Ga had 3 P at 2.37 Å and 1 As at 2.42 Å."]}, "run_times": {"this_property": ["Our DFT code, r²SCAN DFPT permittivity and Born charges with their ground state (8 atoms, 5×5×5 k-mesh, 7×7×7 k-mesh for the density and further k-points of its own for the field's response): 62 s on 4 vCPUs (AMD EPYC).", "Our DFT code, RPA@r²SCAN dielectric matrix at one q-point with its ground state (8 atoms, 4 k-points, 696 empty bands, 150 eV screening cutoff): 9 s on 16 vCPUs (AMD EPYC).", "Our DFT code, DD-RSH-CAM single point (8 atoms, 54 k-points): 15 s on 16 vCPUs (AMD EPYC).", "Our DFT code, DD-RSH-CAM's screened stand-in single point with band energies (8 atoms, 54 k-points, bands at 1 k-point): 26 s on 16 vCPUs (AMD EPYC).", "Our DFT code, r²SCAN single point (8 atoms, 54 k-points): 8 s on 4 vCPUs (AMD EPYC).", "Our DFT code, HSE06 single point with band energies (8 atoms, 54 k-points, bands at 1 k-point): 14 s on 16 vCPUs (AMD EPYC).", "Our DFT code, r²SCAN single point with band energies (8 atoms, 108 k-points, bands at 4 k-points): 9 s on 4 vCPUs (AMD EPYC).", "Our DFT code, r²SCAN DFPT Γ-point phonons, permittivity and Born charges with their ground state (8 atoms, 5×5×5 k-mesh, 7×7×7 k-mesh for the density and further k-points of its own for the field's response): 32 s on 16 vCPUs (AMD EPYC).", "pydefect, finite-size charge corrections, 7 runs: 2 to 3 s each on 4 vCPUs, summing to 16 s.", "Its runs, timed or not, include those on the perfect crystal, and the semilocal search for the defect's structures."]}}